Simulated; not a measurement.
{"material": "amorphous SiO₂/largely crystalline HfO₂ with an oxide layer of 50% Dy and 50% Ta", "family": "dipole layers between amorphous silica and largely crystalline hafnia", "design": {"dopant": "Ta", "codopant": "Dy", "share": 50}, "added_cations_1e14_per_cm2": {"Dy": 3.63, "Ta": 3.63}, "method": "Learned potentials made this structure. NEP89 quenched the two films, and PET-MAD relaxed them, and then, with every mass set to 25 u, melted the middle of the stack at 5000 K, held it at 3200 K for 4.5 ps, cooled it to 1400 K in 9 ps and then to 100 K, and relaxed it. r²SCAN in our DFT code at 500 eV (PAW, Γ point, dipole correction) then relaxed it for up to 12 steps, towards 0.12 eV/Å. Atoms tagged 0 stayed where the potentials put them, and those tagged 2 moved as one body. The undoped stacks' and crystalline oxides' values were calculated beforehand in our DFT code, with the same PAW files. A threshold shift is the vacuum step of a blank, which is the same stack with a layer of HfO₂, less this stack's. The learned potential is poor for open 4f shells, so it melted Y in place of Dy, and only the DFT relaxation tells the two apart. There Dy is trivalent, with its 4f electrons held in the core, so their levels are left out of the gap.", "check_against_measurements": "This method missed its check: for six elements, differences between mean shifts were 0.32 V off, where 0.25 was allowed and predicting no change gives 0.44. That supports a large change's direction, and not its size. The other quantities are unchecked. Measured with Dy alone, in other stacks: about −0.25 V from a 1 nm cap, of which an unknown share reached the interface (Van Elshocht et al., Journal of Vacuum Science and Technology B 27, 209, 2009).", "limits": "There is no silicon channel, gate metal or fixed charge, and the layer was put at the interface by hand. The potentials have no explicit long-range electrostatics. PET-MAD's energies favour large dipoles more than r²SCAN's do, so it probably exaggerates differences between layers. The slab's free faces can set its gap. The melt's height is fixed by an assumed volume for each oxide, which the added thickness mostly repeats.", "note": "This is one small glass. Its step scatters from glass to glass by 0.6 to 1.2 V, depending on the layer, so only the mean of many is a prediction. A state's shares are as our DFT code divides it among the atoms, and another division would give other shares.", "caution": "Some of these results are doubtful; see the notes after them.", "zero_of_the_shifts": "The blank only adds HfO₂ to HfO₂, which should shift nothing, yet its vacuum step lies 0.26 ± 0.05 V from that of the stack with no layer, for an unknown cause. So the zero of these shifts is unsure by about that much, and those from the blank were mostly more negative than the measured ones. This layer's mean shift is negative from the blank and positive from the stack with no layer, so the calculation doesn't show which way it moves a threshold.", "threshold_shift_of_all_cells_V": {"mean": -0.116, "standard_error": 0.074, "cells": 128, "mean_from_the_stack_with_no_layer": 0.149}, "r2SCAN": {"vacuum_step_hafnia_less_silica_eV": -2.029, "slab_gap_eV": 3.611, "highest_filled_state_shares": {"O": 0.96, "Si": 0.03, "Hf": 0.0, "Dy": 0.01, "Ta": 0.0}, "lowest_empty_state_shares": {"O": 0.39, "Si": 0.0, "Hf": 0.43, "Dy": 0.0, "Ta": 0.17}, "threshold_shift_V": 0.207, "largest_force_left_eV_per_angstrom": 0.06, "dopants": {"Dy": {"effective_coordination_number": 5.11, "oxygen_bond_angstrom": 2.254, "share_of_its_oxygens_on_Si": 0.43, "share_of_its_oxygens_on_Hf": 0.48}, "Ta": {"effective_coordination_number": 4.94, "oxygen_bond_angstrom": 1.932, "share_of_its_oxygens_on_Si": 0.26, "share_of_its_oxygens_on_Hf": 0.47}}, "Si_O_Si_bridges": 42, "oxygens_on_one_Si": 12, "O_O_bonds": 0}, "structure_from_the_learned_potentials": {"cell_angstrom": [10.5, 10.5, 29.0], "elements": "O O Si O O O O O O Si Si Si Si O O Si O Si O O O Si Si O O Si O O Si O O O O Si O Si Si O O Si O O O O O O O O Si O O O Si O O O O Si Si Si Si O Si Si O O O O O Si O O Hf O O Hf O Hf Hf O O O Hf Hf O O Hf O Hf O Hf O O O Hf O Hf O O O O O Hf O O O O O O O O O O O O O O O O Hf O O Hf Hf O O O Hf O O Hf Hf O O O Hf O O Hf Hf O Hf Hf Hf O O O O Dy Ta Dy Ta Dy O Dy O O O O O O O O Ta O Ta O O", "tags": "110010010100100011101110111010101001111001101001011001010110000100111010212121212121211122222212111112212222111211112111111211222211222212212122111111111111111111111111", "positions_angstrom": [[0.299, 2.72, 13.021], [4.253, 8.522, 9.704], [0.344, 5.976, 6.026], [9.718, 9.804, 5.214], [4.495, 2.85, 10.373], [4.152, 6.838, 7.712], [7.251, 0.693, 5.098], [8.376, 4.3, 11.261], [0.529, 8.757, 7.333], [7.084, 0.223, 11.15], [0.458, 9.596, 8.705], [3.5, 6.407, 6.285], [5.584, 7.205, 13.828], [6.832, 5.11, 6.576], [0.654, 3.058, 7.757], [5.507, 4.121, 6.444], [6.879, 10.484, 9.558], [8.965, 8.397, 10.99], [8.061, 5.623, 8.933], [6.113, 8.684, 7.718], [1.942, 2.264, 9.938], [5.623, 3.627, 9.527], [7.579, 5.546, 10.448], [4.323, 5.068, 5.828], [10.021, 8.19, 12.207], [2.89, 8.683, 10.644], [5.193, 8.217, 12.634], [5.189, 3.599, 7.952], [0.626, 2.11, 9.056], [5.562, 2.706, 5.572], [5.643, 8.131, 15.162], [8.28, 10.356, 7.302], [1.292, 2.939, 17.992], [6.818, 10.139, 7.985], [4.544, 0.043, 5.182], [1.758, 2.346, 13.593], [2.976, 2.945, 11.007], [5.726, 0.256, 11.997], [9.663, 8.985, 9.622], [5.759, 1.071, 5.735], [3.595, 9.379, 7.332], [4.589, 5.944, 14.015], [7.08, 2.88, 9.503], [9.48, 6.137, 6.955], [1.684, 1.16, 14.657], [8.721, 3.647, 7.306], [3.735, 7.748, 5.323], [1.721, 9.258, 9.667], [0.486, 8.895, 5.698], [9.757, 2.427, 9.879], [7.13, 6.653, 13.787], [1.92, 6.02, 6.503], [4.563, 8.34, 8.136], [7.907, 1.591, 11.528], [1.916, 9.595, 5.254], [6.008, 5.066, 10.313], [0.292, 7.362, 5.129], [4.627, 9.774, 12.665], [7.592, 5.863, 15.171], [8.717, 0.44, 5.83], [3.476, 9.358, 5.704], [0.119, 4.393, 5.547], [10.071, 3.192, 6.541], [8.334, 2.788, 10.529], [9.642, 1.796, 5.828], [0.574, 0.648, 8.329], [2.494, 7.369, 11.438], [3.297, 9.819, 11.76], [3.538, 0.376, 16.623], [8.234, 5.179, 7.443], [7.963, 9.477, 11.631], [5.866, 0.78, 7.332], [6.69, 5.914, 22.375], [6.675, 6.205, 16.465], [4.942, 7.028, 22.084], [6.636, 6.971, 18.414], [6.689, 4.541, 23.847], [4.92, 4.464, 19.736], [1.443, 3.25, 23.475], [3.134, 0.336, 20.196], [3.192, 4.541, 23.846], [5.014, 0.837, 18.556], [8.442, 8.501, 23.471], [3.145, 1.644, 18.208], [1.444, 9.756, 21.888], [3.429, 3.062, 16.718], [8.483, 4.306, 19.789], [10.262, 5.672, 20.237], [3.19, 5.914, 22.373], [3.191, 9.791, 23.847], [10.192, 0.668, 22.371], [10.191, 4.544, 23.848], [3.192, 2.1, 23.902], [6.692, 7.35, 23.9], [1.496, 9.518, 19.725], [1.443, 4.505, 21.891], [10.17, 6.912, 18.612], [1.296, 5.598, 18.135], [5.447, 8.7, 17.859], [8.457, 5.845, 18.414], [3.253, 8.401, 19.47], [8.44, 4.506, 21.892], [8.442, 3.25, 23.475], [1.149, 8.219, 17.962], [10.192, 2.102, 23.899], [3.191, 7.35, 23.898], [4.942, 1.779, 22.085], [10.192, 7.353, 23.899], [10.254, 3.151, 19.985], [4.774, 5.997, 18.221], [6.743, 8.37, 19.948], [8.44, 9.755, 21.887], [10.132, 8.367, 19.997], [10.181, 0.425, 20.153], [6.743, 3.169, 20.234], [3.295, 3.135, 19.657], [8.441, 7.03, 22.084], [3.138, 5.586, 20.248], [6.615, 5.708, 20.132], [6.74, 1.904, 18.731], [8.871, 8.878, 14.966], [8.482, 2.923, 18.234], [10.131, 1.685, 18.501], [6.691, 0.665, 22.374], [5.638, 3.49, 17.994], [2.276, 3.76, 14.421], [10.191, 9.794, 23.841], [1.443, 8.5, 23.471], [4.941, 9.752, 21.89], [1.443, 1.782, 22.084], [8.397, 9.535, 19.849], [1.528, 4.285, 19.775], [4.942, 4.503, 21.889], [6.692, 2.1, 23.901], [6.692, 9.791, 23.846], [4.942, 8.498, 23.473], [1.064, 8.252, 14.679], [8.441, 1.781, 22.083], [3.191, 0.665, 22.375], [2.967, 7.122, 17.794], [1.441, 7.03, 22.082], [4.963, 9.653, 19.714], [10.19, 5.916, 22.375], [4.942, 3.249, 23.473], [7.388, 4.286, 14.923], [2.929, 5.649, 16.247], [4.406, 10.184, 14.227], [9.155, 6.277, 15.272], [9.559, 4.105, 13.96], [10.09, 7.528, 13.974], [5.02, 4.648, 16.147], [8.428, 9.816, 16.49], [1.576, 10.03, 15.937], [1.436, 0.421, 18.229], [2.567, 5.819, 12.843], [2.87, 2.116, 12.412], [3.298, 8.404, 16.359], [0.024, 3.935, 15.871], [8.07, 6.998, 10.965], [2.628, 4.464, 11.294], [8.51, 8.372, 17.843], [6.701, 0.026, 16.19], [0.34, 5.861, 13.401], [1.808, 4.084, 16.312], [8.283, 0.422, 18.354], [4.885, 9.617, 16.035], [9.935, 0.432, 16.525], [6.733, 0.402, 20.295]]}, "structure_after_r2SCAN": {"cell_angstrom": [10.5, 10.5, 29.0], "elements": "O O Si O O O O O O Si Si Si Si O O Si O Si O O O Si Si O O Si O O Si O O O O Si O Si Si O O Si O O O O O O O O Si O O O Si O O O O Si Si Si Si O Si Si O O O O O Si O O Hf O O Hf O Hf Hf O O O Hf Hf O O Hf O Hf O Hf O O O Hf O Hf O O O O O Hf O O O O O O O O O O O O O O O O Hf O O Hf Hf O O O Hf O O Hf Hf O O O Hf O O Hf Hf O Hf Hf Hf O O O O Dy Ta Dy Ta Dy O Dy O O O O O O O O Ta O Ta O O", "tags": "110010010100100011101110111010101001111001101001011001010110000100111010212121212121211122222212111112212222111211112111111211222211222212212122111111111111111111111111", "positions_angstrom": [[0.389, 2.663, 12.869], [4.262, 8.52, 9.699], [0.344, 5.976, 6.026], [9.718, 9.804, 5.214], [4.593, 2.766, 10.336], [4.152, 6.838, 7.712], [7.251, 0.693, 5.098], [8.426, 4.298, 11.254], [0.529, 8.757, 7.333], [7.133, 0.232, 11.13], [0.458, 9.596, 8.705], [3.5, 6.407, 6.285], [5.725, 7.241, 13.664], [6.832, 5.11, 6.576], [0.654, 3.058, 7.757], [5.507, 4.121, 6.444], [6.919, 10.485, 9.551], [8.978, 8.406, 10.949], [8.083, 5.615, 8.937], [6.113, 8.684, 7.718], [2.009, 2.247, 9.874], [5.679, 3.607, 9.504], [7.609, 5.542, 10.447], [4.323, 5.068, 5.828], [10.109, 8.197, 12.094], [2.888, 8.666, 10.605], [5.262, 8.232, 12.481], [5.189, 3.599, 7.952], [0.663, 2.105, 9.04], [5.562, 2.706, 5.572], [5.826, 8.191, 14.976], [8.28, 10.356, 7.302], [1.427, 2.964, 17.784], [6.818, 10.139, 7.985], [4.544, 0.043, 5.182], [1.845, 2.324, 13.462], [3.071, 2.899, 10.926], [5.751, 0.288, 11.932], [9.642, 9.009, 9.583], [5.759, 1.071, 5.735], [3.595, 9.379, 7.332], [4.749, 5.97, 13.88], [7.149, 2.889, 9.46], [9.48, 6.137, 6.955], [1.788, 1.204, 14.59], [8.721, 3.647, 7.306], [3.735, 7.748, 5.323], [1.709, 9.234, 9.659], [0.486, 8.895, 5.698], [9.817, 2.433, 9.894], [7.267, 6.677, 13.602], [1.92, 6.02, 6.503], [4.563, 8.34, 8.136], [7.946, 1.601, 11.508], [1.916, 9.595, 5.254], [6.046, 5.035, 10.322], [0.292, 7.362, 5.129], [4.659, 9.774, 12.546], [7.725, 5.874, 14.979], [8.717, 0.44, 5.83], [3.476, 9.358, 5.704], [0.119, 4.393, 5.547], [10.071, 3.192, 6.541], [8.383, 2.789, 10.502], [9.642, 1.796, 5.828], [0.574, 0.648, 8.329], [2.515, 7.349, 11.396], [3.297, 9.811, 11.705], [3.658, 0.37, 16.465], [8.234, 5.179, 7.443], [8.002, 9.485, 11.639], [5.866, 0.78, 7.332], [6.824, 5.972, 22.119], [6.8, 6.229, 16.255], [5.075, 7.085, 21.828], [6.772, 7.022, 18.186], [6.823, 4.599, 23.591], [5.051, 4.514, 19.476], [1.576, 3.308, 23.219], [3.259, 0.394, 19.952], [3.326, 4.599, 23.59], [5.15, 0.912, 18.344], [8.575, 8.558, 23.215], [3.264, 1.672, 17.982], [1.578, 9.813, 21.632], [3.553, 3.092, 16.495], [8.615, 4.354, 19.536], [10.396, 5.725, 19.989], [3.324, 5.972, 22.116], [3.324, 9.849, 23.591], [10.325, 0.725, 22.115], [10.325, 4.601, 23.592], [3.325, 2.158, 23.646], [6.825, 7.408, 23.644], [1.634, 9.554, 19.482], [1.576, 4.563, 21.635], [10.287, 6.969, 18.371], [1.388, 5.614, 17.882], [5.67, 8.796, 17.651], [8.584, 5.901, 18.183], [3.404, 8.47, 19.212], [8.573, 4.563, 21.636], [8.575, 3.308, 23.218], [1.285, 8.254, 17.731], [10.325, 2.16, 23.643], [3.324, 7.408, 23.641], [5.075, 1.837, 21.828], [10.325, 7.411, 23.643], [10.379, 3.196, 19.746], [4.905, 6.056, 17.971], [6.885, 8.409, 19.748], [8.573, 9.813, 21.631], [10.266, 8.416, 19.764], [10.302, 0.479, 19.905], [6.873, 3.222, 19.997], [3.427, 3.2, 19.421], [8.574, 7.088, 21.827], [3.25, 5.667, 19.966], [6.742, 5.758, 19.887], [6.872, 1.965, 18.492], [9.055, 8.874, 14.797], [8.616, 2.979, 17.996], [10.256, 1.722, 18.253], [6.824, 0.722, 22.118], [5.773, 3.555, 17.757], [2.387, 3.766, 14.218], [10.324, 9.851, 23.584], [1.576, 8.558, 23.215], [5.074, 9.81, 21.634], [1.576, 1.84, 21.828], [8.524, 9.582, 19.601], [1.648, 4.324, 19.534], [5.076, 4.561, 21.633], [6.826, 2.158, 23.644], [6.826, 9.849, 23.59], [5.075, 8.556, 23.217], [1.264, 8.183, 14.525], [8.575, 1.839, 21.827], [3.324, 0.722, 22.119], [3.073, 7.096, 17.597], [1.574, 7.088, 21.826], [5.109, 9.711, 19.474], [10.324, 5.973, 22.119], [5.076, 3.307, 23.217], [7.502, 4.305, 14.714], [3.023, 5.668, 16.002], [4.425, 10.176, 14.101], [9.287, 6.276, 15.115], [9.652, 4.092, 13.735], [10.258, 7.503, 13.829], [5.133, 4.67, 15.888], [8.554, 9.875, 16.259], [1.72, 9.99, 15.773], [1.554, 0.448, 18.0], [2.696, 5.787, 12.762], [2.966, 2.047, 12.314], [3.495, 8.392, 16.213], [0.138, 3.889, 15.653], [8.09, 7.006, 10.943], [2.762, 4.424, 11.221], [8.645, 8.433, 17.62], [6.837, 0.112, 15.927], [0.449, 5.823, 13.231], [1.913, 4.093, 16.103], [8.399, 0.472, 18.106], [5.04, 9.65, 15.863], [10.078, 0.457, 16.314], [6.879, 0.461, 20.048]]}, "notes_on_the_results": {"known_limit": "Where our DFT code holds a lanthanide's 4f shell in the core, it uses pslibrary's PAW files with an added f projector. That projector was set by agreement with VASP, so a repeat in VASP isn't wholly independent. "}, "run_times": ["melt and quench of 2 cells with the learned potential PET-MAD, 64 runs (168 atoms): 2,017 to 6,355 s each on 4 vCPUs (AMD EPYC, Intel Xeon).", "r²SCAN relaxation in our DFT code, 128 runs (168 atoms): 111 to 1,017 s each on 16 vCPUs (AMD EPYC, Intel Xeon).", "HSE06 single point in our DFT code, 4 runs (168 atoms): 610 to 1,222 s each on 16 vCPUs (AMD EPYC, Intel Xeon)."]}